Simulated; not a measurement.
{"formula": "Ca3MgIr3", "space_group": "Cmcm", "property": "relaxed structure and formation energy", "method": {"name": "r²SCAN", "program": "dft", "known_error": "On alloys and other crystals with few anions or none in our tests, it missed measured formation enthalpies by 0.05 eV per atom and volumes by 1.5% on average. Its competing phases and elements may have used any of our builds. Put on one zero, their energies agreed within 0.13 meV per atom in nine of ten, but about one magnetic run in fifty ended in another state."}, "notes": ["A learned potential took the relaxation's first steps, and DFT finished it. No distortion of lower symmetry was looked for, except any that an order of spins or orbitals brings, so the crystal may be unstable against one.", "The values with spin–orbit coupling rest on a further run, with no atom moved and the spins started along c. All the others leave it out.", "The hull is built from a list of measured and predicted phases of these elements, in the same method. Most of those were relaxed by a learned potential and then loosely by DFT, which in a few left the potential's cell as it was.", "In our tests the cohesive energies of 22 transition metals missed by 0.4 eV per atom on average, and a compound carries its elements' errors in proportion.", "The states at the Fermi level are averaged over about 0.1 eV.", "A label such as Ca1 counts that element's sites, in the structure's order.", "The formation energy is relative to fcc Ca, hcp Mg and fcc Ir.", "Our list of phases has no other structure of this formula, so none was compared."], "caution": "Some of these results are doubtful; see the notes after them.", "structure": {"cell": {"a": 4.49, "b": 10.437, "c": 13.274}, "sites": [["Ca", "4c", 0, 0.0074, 0.25], ["Ca", "8f", 0, 0.28, 0.6104], ["Mg", "4a", 0, 0, 0], ["Ir", "4c", 0, 0.3155, 0.25], ["Ir", "8f", 0, 0.4338, 0.0866]], "relaxed_in": "r²SCAN", "before_relaxation": {"source": "a guess, made by putting other elements into another crystal's structure, and relaxing or resizing it with learned potentials", "space_group": "Cmcm", "cell": {"a": 4.64, "b": 10.249, "c": 13.375}, "sites": [["Ca", "4c", 0, 0.0226, 0.25], ["Ca", "8f", 0, 0.2718, 0.6122], ["Mg", "4a", 0, 0, 0], ["Ir", "4c", 0, 0.3518, 0.25], ["Ir", "8f", 0, 0.4373, 0.0815]]}}, "values": {"formation_energy_eV_per_atom": -0.451, "energy_above_hull_meV_per_atom": 0, "cohesive_energy_eV_per_atom": 4.64, "band_gap_eV": 0.0, "states_at_fermi_level_per_eV_per_atom": 0.29, "unenhanced_sommerfeld_coefficient_mJ_per_K2_per_mol_of_atoms": 0.68, "density_g_per_cm3": 7.7, "volume_Å3_per_atom": 22.22, "magnetic_order": "antiferromagnetic", "kind_of_order_is_decided_in_this_method": false, "net_moment_μB_per_formula_unit": 0.0, "formation_energy_with_spin_orbit_eV_per_atom": -0.443, "band_gap_with_spin_orbit_eV": 0.0, "states_at_fermi_level_with_spin_orbit_per_eV_per_atom": 0.44, "dimensions_of_bonding": 3, "is_polar": false, "nearest_neighbours_Å": {"Ir–Ir": 2.5, "Mg–Ir": 2.62, "Ca–Ir": 3.0}, "neighbours": {"Ca1": "7 Ir (2 at 3.01, 4 at 3.21 and 1 at 3.22 Å), 2 Mg at 3.32 Å and 6 Ca (2 at 3.53 and 4 at 3.66 Å)", "Ca2": "6 Ir at 3.00 to 3.18 Å, 3 Mg (1 at 3.27 and 2 at 3.53 Å) and 6 Ca at 3.53 to 3.75 Å", "Mg": "4 Ir at 2.62 Å and 8 Ca (2 at 3.27, 2 at 3.32 and 4 at 3.53 Å) [distorted icosahedron]", "Ir1": "2 Ir at 2.50 Å (121° apart) and 7 Ca (2 at 3.01, 4 at 3.08 and 1 at 3.22 Å)", "Ir2": "2 Ir at 2.50 and 2.68 Å, 2 Mg at 2.62 Å and 6 Ca at 3.00 to 3.21 Å"}, "lowest_mixture_of_other_formulas": [{"formula": "CaIr2", "space_group": "P6_3/mmc", "share_of_atoms": 0.402, "formation_energy_eV_per_atom": -0.545, "structure_is_by_analogy": true}, {"formula": "Ca5Ir2", "space_group": "C2/c", "share_of_atoms": 0.312, "formation_energy_eV_per_atom": -0.347, "structure_is_from": "Alexandria"}, {"formula": "CaMg2Ir", "space_group": "Pnma", "share_of_atoms": 0.286, "formation_energy_eV_per_atom": -0.392, "structure_is_by_analogy": true}], "energy_above_that_mixture_meV_per_atom": -12}, "notes_on_the_results": {"notes": ["The magnetic order is undecided, since the lowest states are too close to rank with confidence. DFT often gives a metal weak moments that the real one lacks, so this one's may not be real.", "It has no gap, as the valence and conduction bands overlap, by at least 0.45 eV.", "With spin–orbit coupling it has no gap, as the valence and conduction bands overlap by at least 0.18 eV. Without it there is none, as they overlap by at least 0.45 eV. The two overlaps come from different k-points, so a change in them needn't all be the coupling's.", "Spin–orbit coupling takes its largest spin moment from 0.25 to 0.14 μB."]}, "run_times": {"relaxation_and_ground_state": ["The learned potential PET-MAD, first guess at the structure, which DFT may not use (14 atoms): 20 s on 4 vCPUs (AMD EPYC).", "r²SCAN single point, 3 runs (14 atoms): from 16 s (120 k-points, light settings) to 19 s (30 k-points, spin-polarised) on 4 vCPUs (AMD EPYC), summing to 53 s.", "r²SCAN single point, 28 runs: from 9 s (14 atoms, 120 k-points, spin-polarised, light settings) to 35 s (28 atoms, 144 k-points, spin-polarised) on 16 vCPUs (AMD EPYC), summing to 9.0 min.", "r²SCAN relaxation, 2 runs (14 atoms, 128 k-points): 15 s (7 steps) and 30 s (spin-polarised, 6 steps) on 16 vCPUs (AMD EPYC).", "r²SCAN single point with band energies, 3 runs (28 atoms, 144 k-points, spin-polarised): from 57 s (bands at 37 k-points) to 1.7 min (bands at 102 k-points) on 16 vCPUs (AMD EPYC), summing to 3.8 min.", "r²SCAN single point with density of states (28 atoms, 63 k-points, 504-point k-mesh for the density of states, spin-polarised): 79 s on 16 vCPUs (AMD EPYC).", "r²SCAN+SOC single point with density of states (28 atoms, 63 k-points, 504-point k-mesh for the density of states): 6.0 min on 16 vCPUs (AMD EPYC).", "r²SCAN+SOC single point with band energies (28 atoms, 63 k-points, bands at 17 k-points): 2.5 min on 16 vCPUs (AMD EPYC).", "Together these used 6.3 vCPU-hours."]}}